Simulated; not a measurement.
{"formula": "La2HTe2F", "space_group": "P-6m2", "property": "spin–orbit splittings at the band edges", "method": {"name": "r²SCAN with spin–orbit coupling", "program": "dft", "known_error": "In our tests on 11 semiconductors with no atom heavier than tellurium, r²SCAN's split-off energies were typically 5% under the measured ones (in Carrier and Wei, arXiv:cond-mat/0403409), while its gaps are usually too narrow, and its spin splittings have had only one test against measurement (Sakano et al., arXiv:1205.3005)."}, "notes": ["The bands, and so the gap, were made self-consistent with spin–orbit coupling, with no atom moved.", "The remaining notes are on the crystal's structure and ground state.", "The gap in r²SCAN is typically 20 to 30% too narrow, by our tests.", "With spin–orbit coupling a gap in r²SCAN is usually too narrow, so it needn't be nearer the real one than the gap without."], "structure": {"cell": {"a": 4.285, "c": 8.952}, "sites": [["La", "1a", 0, 0, 0], ["La", "1d", "1/3", "2/3", 0.5], ["H", "1b", 0, 0, 0.5], ["Te", "2i", "2/3", "1/3", 0.2549], ["F", "1c", "1/3", "2/3", 0]], "relaxed_in": "r²SCAN", "starting_structure": "a calculated one from the Open Quantum Materials Database"}, "values": {"r²SCAN_gap_without_the_coupling_eV": 1.84, "r²SCAN_gap_with_the_coupling_eV": 1.6, "valence_top_at": "A", "conduction_bottom_at": "Γ", "valence_spin_splitting_meV": 0, "valence_spin_splitting_coefficient_α_eV_Å": "under 0.05", "conduction_spin_splitting_meV": 0, "conduction_spin_splitting_coefficient_α_eV_Å": "under 0.05"}, "ground_state": {"method": "r²SCAN", "program": "dft", "energy_above_hull_meV_per_atom": 11, "magnetic_order": "none"}, "notes_on_the_results": {"notes": ["Without the coupling, the valence edge at A has three levels within 108 meV. With it, the second pair of levels there lies 128 meV lower than the first, and the third 447 meV lower. The closest fit to one threefold level has a split-off energy of 373 meV. That doesn't count as a value, since without the coupling another level lies only 295 meV beyond them, and may be among those pairs.", "Without the coupling, the conduction edge isn't a threefold level that lies clear of the other bands, so it gets no split-off energy.", "Spins at the valence edge: the band's two branches lie within 1 meV of each other. Near A they have no splitting that is linear in k, or one with a coefficient under 0.05 eV Å. The fit gives about 0.047, which is too small to be resolved here.", "Spins at the conduction edge: the band's two branches lie within 1 meV of each other. Near Γ they have no splitting that is linear in k, or one with a coefficient under 0.05 eV Å."]}, "run_times": {"this_property": ["r²SCAN+SOC single point with band energies (6 atoms, 81 k-points, with a search for the band edges over many further k-points): 21 s on 16 vCPUs (Intel Xeon)."]}}